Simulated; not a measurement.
{"formula": "CsBiGeS4", "space_group": "P2_1/c", "property": "the band gap in LAK, TASK, mTASK or HLE17, semilocal stand-ins for a hybrid", "method": {"name": "a meta-GGA made for gaps, starting from the crystal as relaxed in r²SCAN+rVV10", "program": "VASP 6.6.1", "settings": {"functional": "HLE17"}, "run_in": "HLE17", "in_general": "Each meta-GGA is self-consistent on the ground state's structure and magnetic order, without spin–orbit coupling. Against measured gaps, our mean signed errors for s–p semiconductors and for insulators over 4.5 eV were: TASK +0.1 and −0.5 eV, mTASK +0.4 and +0.5, LAK −0.2 and −2.4, HLE17 −0.3 and −1.7, and r²SCAN −0.6 and −2.5. All were low for oxides with empty d shells, and TASK averaged −0.7 in oxides and fluorides. VASP gives the levels, and our own scripts find the band edges. Any check in GPAW calls Libxc through a wrapper of our own for LAK and HLE17, and makes some of its PAW files afresh.", "caveats": ["HLE17's authors scaled its exchange and correlation empirically, partly to match semiconductors' measured band gaps, and this crystal may have been among those used."]}, "values": {"band_gap_in_HLE17_in_eV": 2.34, "excess_of_the_least_direct_gap_over_the_band_gap_in_HLE17_in_eV": 0.08}, "structure": {"cell": {"a": 6.543, "b": 6.847, "c": 18.995, "beta": 111.41}, "sites": [["Cs", "4e", 0.2103, 0.2523, 0.4667], ["Bi", "4e", 0.3166, 0.7054, 0.2766], ["Ge", "4e", 0.1228, 0.2267, 0.6621], ["S", "4e", 0.1471, 0.1689, 0.7806], ["S", "4e", 0.2267, 0.7547, 0.4096], ["S", "4e", 0.3127, 0.5157, 0.1402], ["S", "4e", 0.3007, 0.008, 0.1496]], "relaxed_in": "r²SCAN+rVV10", "starting_structure": "a measured one from the Crystallography Open Database"}, "notes_on_the_results": {"notes": ["Band gap in HLE17, by VASP, on the structure that r²SCAN+rVV10 gave: 2.34 eV, indirect, from a point near k = (0.21, 0.17, 0.25) to the zone-boundary point k = (0.5, 0, −1). The least direct gap is 2.41 eV, at the zone-boundary point k = (0.5, 0, −1). Here k is in the reciprocal axes of the conventional cell.", "Band gap in r²SCAN+rVV10 itself, by our DFT code in the ground state: 2.11 eV, indirect, from a point near k = (0.21, 0.17, 0.25) to the zone-boundary point k = (0.5, 0, −1)."]}, "run_times": {"this_calculation": ["VASP, HLE17 ground state and band-edge search (28 atoms, 12 k-points): 49 min on 16 vCPUs (AMD EPYC)."]}}